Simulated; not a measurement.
{"formula": "Cs2RbSb2Cl9", "space_group": "P-3m1", "property": "spin–orbit splittings at the band edges", "method": {"name": "r²SCAN with spin–orbit coupling", "program": "dft", "known_error": "In our tests on 11 semiconductors with no atom heavier than tellurium, r²SCAN's split-off energies were typically 5% under the measured ones (in Carrier and Wei, arXiv:cond-mat/0403409), while its gaps are usually too narrow, and its spin splittings have had only one test against measurement (Sakano et al., arXiv:1205.3005)."}, "notes": ["The bands, and so the gap, were made self-consistent with spin–orbit coupling, with no atom moved.", "The crystal has an inversion, which with time reversal keeps every level twofold, so no band's spins are split.", "The remaining notes are on the crystal's structure and ground state.", "The gap of a halide in r²SCAN+rVV10 is typically 25 to 35% too narrow, by our tests.", "With spin–orbit coupling a gap in r²SCAN+rVV10 is usually too narrow, so it needn't be nearer the real one than the gap without."], "values": {"r²SCAN_gap_without_the_coupling_eV": 2.47, "r²SCAN_gap_with_the_coupling_eV": 2.21, "valence_top_at": "Γ", "conduction_bottom_at": "A", "valence_spin_splitting_meV": 0, "valence_spin_splitting_coefficient_α_eV_Å": 0, "conduction_spin_splitting_meV": 0, "conduction_spin_splitting_coefficient_α_eV_Å": 0}, "structure": {"cell": {"a": 7.441, "c": 9.245}, "sites": [["Cs", "2d", "1/3", "2/3", 0.3326], ["Rb", "1a", 0, 0, 0], ["Sb", "2d", "1/3", "2/3", 0.8096], ["Cl", "3e", 0.5, 0, 0], ["Cl", "6i", 0.1694, 0.8306, 0.6629]], "relaxed_in": "r²SCAN+rVV10", "starting_structure": "a calculated one, made by putting other elements into a structure from the Materials Project or the Crystallography Open Database and relaxing it with the learned potential PET-OMat"}, "ground_state": {"method": "r²SCAN+rVV10", "program": "dft", "energy_above_hull_meV_per_atom": 6, "magnetic_order": "none"}, "notes_on_the_results": {"notes": ["Without the coupling, neither edge is a threefold level that lies clear of the other bands, so no split-off energy is given."]}, "run_times": {"this_property": ["r²SCAN single point, 2 runs (14 atoms): 16 s (18 k-points) and 29 s (100 k-points) on 4 vCPUs (Intel Xeon).", "r²SCAN single point with band energies, 2 runs (14 atoms, 18 k-points): 24 s (bands at 14 k-points) and 29 s (bands at 24 k-points) on 4 vCPUs (Intel Xeon).", "r²SCAN+SOC single point with band energies (14 atoms, 18 k-points, with a search for the band edges over many further k-points): 8 s on 16 vCPUs (AMD EPYC).", "Together these used 8.7 vCPU-minutes."]}}